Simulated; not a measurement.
{"formula": "Ag2SnGeS4", "space_group": "Pmn2_1", "property": "point defect", "of": {"defect": "Sn on Ag's site"}, "method": {"name": "HSE06 supercell at one k-point, with the atoms held where r²SCAN left them after a search in PBEsol, and corrected for its size", "program": "VASP 6.6.1, with our DFT code for the band gap and the permittivities, and pydefect 0.10.1 for the correction"}, "notes": ["Charges from +3 to +1 were calculated, in a supercell of 64 atoms whose images lie 12.5 Å apart. There, at one mean-value k-point, away from Γ, VASP relaxed twelve defect structures with PBEsol, and then, with r²SCAN, the best at each charge that the defect held. A relaxation stops, often at its first step in the second functional, once it is predicted to gain under 4 meV more in the first or 8 meV in the second, and that gain is counted. One that runs out of steps may have up to 50 meV left. The size correction (after Kumagai and Oba) uses a static permittivity of 10 to 25 by axis.", "Only the nearest neighbours are listed, so longer bonds may be left out.", "The remaining notes are on the crystal's structure and ground state.", "r²SCAN puts Cu's and Ag's filled d levels too high, so such a compound's gap is typically 0.6 to 1.1 eV too narrow, and can close."], "caution": "Some of these results are doubtful; see the notes after them.", "values": {"host_band_gap_eV": 2.19, "stable_charges": [1, 0], "further_charges_may_be_stable": true, "transition_levels": [{"charges": "+1/0", "above_valence_band_eV": null, "below_conduction_band_eV": null}]}, "structure": {"cell": {"a": 9.177, "b": 6.549, "c": 6.229}, "sites": [["Ag", "4b", 0.2464, 0.2007, 0], ["Sn", "2a", 0, 0.7357, 0.0324], ["Ge", "2a", 0, 0.3385, 0.4964], ["S", "2a", 0, 0.347, 0.1324], ["S", "2a", 0, 0.663, 0.6123], ["S", "4b", 0.2037, 0.1863, 0.5945]], "relaxed_in": "r²SCAN", "starting_structure": "a calculated one from the Alexandria database"}, "ground_state": {"method": "r²SCAN", "program": "our DFT code", "energy_above_hull_meV_per_atom": 11, "magnetic_order": "none"}, "notes_on_the_results": {"notes": ["VASP then ran HSE06 on three of the defect's structures and on the perfect cell, with the atoms held. Those are the states that were stable in r²SCAN or might become so, and the hybrid hasn't tested any other charge. The valence-band top is the perfect cell's highest level, moved by r²SCAN's step from its k-point to the true top, and the gap of 2.2 eV is HSE06's by our DFT code. These values leave out spin–orbit coupling, which narrows the ground state's gap by 0.02 eV.", "As the Fermi level rises through the gap, the defect's charge goes from +1 to 0. (+1/0) isn't settled: at a charge of 0, its electron might trap itself in so polar a crystal, and no distortion that would trap it was calculated. It isn't known whether the defect can turn negative.", "Counting from the valence-band top, the study from r²SCAN's energies, in the same gap, has (+1/0) not settled.", "At a charge of +1, it has 5 S at 2.74 to 3.17 Å, where Ag had 4 S at 2.56 to 2.64 Å, and lies 0.3 Å off the site."], "on_the_method": {"known_error": "This sort of defect wasn't checked systematically, but donors' levels deeper than 0.1 eV were 0.3 eV from measured ones on average, and anion vacancies' 0.5 eV."}}, "run_times": {"this_property": ["Our DFT code, r²SCAN single point (16 atoms, 24 k-points): 12 s on 4 vCPUs (AMD EPYC).", "Our DFT code, HSE06 single point with band energies (16 atoms, 24 k-points, bands at 9 k-points): 3.4 min on 16 vCPUs (AMD EPYC).", "Our DFT code, r²SCAN single point with band energies (16 atoms, 64 k-points, bands at 4 k-points): 21 s on 4 vCPUs (Intel Xeon).", "Our DFT code, r²SCAN DFPT Γ-point phonons, permittivity and Born charges with their ground state (16 atoms, 36 k-points, 567-point k-mesh for the density and further k-points of its own for the field's response): 5.6 min on 16 vCPUs (AMD EPYC).", "pydefect, finite-size charge corrections, 18 runs: 2 to 3 s each on 4 vCPUs (AMD EPYC), summing to 43 s.", "Its runs, timed or not, include those on the perfect crystal, and the semilocal search for the defect's structures."]}}